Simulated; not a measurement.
{"formula": "SnS2", "space_group": "P-3m1", "property": "how the gap and the moments change with volume and pressure", "method": {"name": "a calculation under pressure, starting from the crystal as relaxed in LAK", "program": "VASP 6.6.1", "run_in": "LAK", "as_run": ["VASP calculated the response to pressure, in LAK."], "in_general": "The crystal is held at 2% less and more volume, or 1% if its gap is narrow, with its shape and atoms relaxed, in the ground state's own method and magnetic order. The gap is that method's own, and not a hybrid's. No slope counts where the two sides differ widely, as when another band edge or spin state takes over. Our DFT code or VASP gives each cell's forces, stress, moments and levels. Our DFT code relaxes the atoms, and our own scripts do so for VASP, whose stress they correct for its cutoff. They also choose the cells and take differences."}, "notes": ["These calculations were built for searches that have targets. A number that is said to meet or count for no target, or not to be judged, is one that we don't rely on."], "structure": {"cell": {"a": 3.719, "c": 6.129}, "sites": [["Sn", "1a", 0, 0, 0], ["S", "2d", "1/3", "2/3", 0.2368]], "relaxed_in": "LAK", "starting_structure": "a measured one from the Crystallography Open Database"}, "values": {"gap's_slope_with_the_logarithm_of_the_volume_in_eV": null, "gap's_slope_with_pressure_in_meV_per_GPa": null, "least_direct_gap's_slope_with_the_logarithm_of_the_volume_in_eV": -0.66, "growth_of_the_moments_for_1%_more_volume_in_%": null, "bulk_modulus_under_hydrostatic_pressure_in_GPa": null}, "notes_on_the_results": {"notes": ["VASP calculated the response to pressure, in LAK.", "Under pressure: with 2% less and more volume (steps of 0.02 in ln V), and the shape and atoms relaxed, the pressure changes by +0.34 and −0.44 GPa, which is a bulk modulus of 19.4 GPa. Each 1% of volume changes a by 0.08% and c by 0.85%. Since layers, chains and molecules are too easily squeezed without dispersion forces, that modulus can't be trusted, and nor can a slope per GPa, so neither counts for a target.", "The LAK gap changes by −70 meV when squeezed and by +44 meV when stretched. Those make no single slope, as the top of the valence bands moves to another k-point when stretched. The squeezed side alone gives a dE/d ln V of 3.51 eV and the stretched side 2.18, and neither counts for a target.", "The least direct gap changes by +11 meV when squeezed and by −15 meV when stretched, so its dE/d ln V is −0.66 eV and its dE/dP is 33.8 meV per GPa."]}, "run_times": {"this_calculation": ["The learned potential PET-OMat, finite-difference Hessian to precondition DFT's relaxation, 7 runs (3 atoms): 7 to 9 s each on 4 vCPUs (AMD EPYC), summing to 56 s.", "VASP, LAK relaxation in a fixed cell, 7 runs (3 atoms, 600 k-points): from 56 s (2 steps) to 96 s (3 steps) on 4 vCPUs (AMD EPYC), summing to 8.0 min.", "VASP, LAK single point with band energies, 3 runs (3 atoms, 144 k-points): from 47 s to 49 s (both of those: bands at 41 k-points) on 4 vCPUs (AMD EPYC), summing to 2.4 min.", "Together these used 45 vCPU-minutes."]}}